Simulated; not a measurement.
{"title": "Later ligand exchange, on hydroxylated β-Ga₂O₃(010), with 5.8 terminal OH and 5.8 bridging OH per nm²: first GaEt₃ binds at O–H and loses Et as C₂H₆; and in this step the grafted group loses Et as C₂H₆ to another O–H", "sort": "later ligand exchange", "process": "Steps of this sort occur in a precursor's half-cycle of atomic layer deposition. These molecules and this surface are one of many combinations that were calculated for comparison, and need not be a working process.", "equation": "O–H* + O–GaEt₂* → (O)₂GaEt* + C₂H₆", "notation": "A star marks what is bound to the surface. The atoms before a grafted atom count the surface's hydrogens that its ligands have taken, and it may be bonded to more. Et is ethyl.", "surface": "hydroxylated β-Ga₂O₃(010), with 5.8 terminal OH and 5.8 bridging OH per nm², carrying the product of O–H* + GaEt₃ → O–GaEt₂* + C₂H₆. Its Ga atom is bonded to one O and one OH of the face's own", "molecules": ["GaEt₃, triethylgallium (TEGa)", "C₂H₆, ethane"], "series": [{"series": "on several surfaces: first GaEt₃ binds at X–H and loses Et as C₂H₆; and in this step the grafted group loses Et as C₂H₆ to another X–H", "what_changes": "the surface", "here": "hydroxylated β-Ga₂O₃(010), with 5.8 terminal OH and 5.8 bridging OH per nm²"}, {"series": "on hydroxylated β-Ga₂O₃(010), with 5.8 terminal OH and 5.8 bridging OH per nm²: first GaL₃ binds at O–H and loses L as HL; and in this step the grafted group loses L as HL to another O–H", "what_changes": "the ligand L", "here": "Et"}, {"series": "on hydroxylated β-Ga₂O₃(010), with 5.8 terminal OH and 5.8 bridging OH per nm²: GaEt₃ loses one Et after another, the first as it arrives from the gas", "what_changes": "the number of ligands already lost", "here": 1}], "method": {"slab": "The slab was cut from the bulk crystal, with 6 planes, of which the lowest 2 are held. Water was split on it, at places that were sought with the learned potential PET-MAD and ranked in r²SCAN+rVV10. Its back has the same ending, which is held too. The cell has r²SCAN+rVV10's own lattice constants. For this record DFT relaxed all but the 64 held atoms of the slab's 182 (Ga₄₉C₄H₄₁O₈₈), in a periodic cell of 11.59 by 12.21 Å at 104° (1.37 nm²) that is 27.5 Å high.", "dft": "Plane-wave PAW DFT in our DFT code, with a cutoff of 540 eV (around which the plane waves fade out), the Γ point alone, Gaussian smearing of 0.01 eV and a dipole correction. Each gas is one molecule in a box, at the same cutoff. Structures were converged on r²SCAN+rVV10's own forces, to 0.03 eV/Å unless a doubt says otherwise, by our optimiser, in which a learned potential only chooses the next point. Each energy is then a single point with a search for lower electronic states, magnetic ones included. The values in HSE06-D3(BJ), rev-vdW-DF2, RPBE and ωB97M-V are such single points on r²SCAN+rVV10's structures, and not those methods' own minima or saddles. RPBE has no dispersion term, so can put a state that dispersion binds, as it does a large adsorbed molecule, far too high.", "search": "Paths were searched with the potential PET-MAD (PET-MAD-S 1.6, learned from r²SCAN without spin), with D3(BJ) added. From 22 choices of reacting atoms it relaxed 224 poses with the bonds half made, tried to climb from 32 of them to saddles, and drove the bonds from 20 other starts, and found 40 paths, repeats included. The choices were of these sorts: at an OH bonded to two Ga, with that group's own hydrogen; at an OH bonded to one Ga, with that group's own hydrogen; at an OH bonded to two Ga, with the proton of a neighbour, an OH bonded to one Ga; at an OH bonded to two Ga, with the proton of a neighbour, an OH bonded to two Ga; at an OH bonded to one Ga, with the proton of a neighbour, an OH bonded to two Ga; at an O atom bonded to four Ga, with the proton of a neighbour, an OH bonded to two Ga. A second learned potential made 192 further searches for saddles. 8 of the lowest paths were then tried in DFT. The record gives one that runs downhill from the gas if there is one, and otherwise the lowest, preferring those without side reactions. Each saddle has a negative curvature in DFT, and was followed down on both sides. A lower path, or another reaction altogether, may exist.", "zero_point_terms": "They are harmonic, from the vibrations of 15 atoms at and around the reacting bonds, with all the others held. Each is for r²SCAN+rVV10's own states, and needn't suit a method whose value is between others. None is given for a value whose free molecule isn't wholly among those atoms.", "warnings": "The optimiser's points go through the program's interface for dynamics, which can warn of a trajectory's energy whenever the search jumps to an unrelated structure. A real change of electronic state at a given structure shows against its single point, and is then listed as a doubt."}, "known_errors": ["This sort of step missed our check against measurements. Against 4 measured apparent activation energies, of silanes with silica's OH and of water with Al–CH₃, with zero-point terms added, r²SCAN+rVV10 was off by 0.27 eV on average (31% of their mean size), and too low in 2. On the same structures the error was 0.26 eV (30%) in HSE06-D3(BJ), 0.28 eV (33%) in rev-vdW-DF2, 0.48 eV (56%) in RPBE. Of 5 differences over 0.3 eV between those cases, r²SCAN+rVV10 had the right sign in 3, and was off by 0.45 eV (55%) on average. One reference was measured in supercritical CO₂, and one is our slope through two measured rates. No barrier of a metal precursor, or on a nitride, was checked. As a rough test of energies, one molecule's ligand exchanges in r²SCAN+rVV10 released this share of a whole cycle's measured heat, which includes the film's condensation: 72% for Al₂O₃.", "In 97 random steps of this kind, searched with one potential, a second search with twice the tries found a path more than 0.1 eV lower, or one with no barrier, in 16, where barriers averaged 0.9 eV. Three slower ones hadn't ended, and neither search can find a mechanism that wasn't among its routes.", "On our structures, mostly of non-metals, VASP's single points repeated 133 of r²SCAN+rVV10's barriers to 0.008 eV on average (1% of their mean size), and 159 reaction energies to 0.012 eV (1%). A finer k-mesh moved such values by under 0.01 eV on average (under 1%), and by 0.17 eV at most.", "Energies are electronic ones, extrapolated to no smearing, with no zero-point, thermal or entropy terms and no spin–orbit coupling. They hold for this slab and coverage, and the slab's size wasn't varied for this case."], "reacting_bonds": {"site_and_mechanism": "at an OH bonded to one Ga, with the proton of a neighbour, an OH bonded to two Ga", "bonds_to_form": ["H148–C177", "Ga168–O153"], "bonds_to_break": ["O136–H148", "Ga168–C177"], "pairs_that_the_search_drew_together": ["H167–O136"], "bonds_free_to_break_or_stay": ["O153–H167"]}, "outcome": "One saddle was found on the path.", "values": [{"quantity": "barrier", "definition": "The energy of the saddle less that of the surface before the step. The path itself starts 0.15 eV above the latter, and no barrier between those two was calculated.", "eV": {"r²SCAN+rVV10": 0.67, "HSE06-D3(BJ)": 0.72, "rev-vdW-DF2": 0.66, "RPBE": 0.59, "ωB97M-V": 0.84}, "agreement": "The slab's 4 methods with dispersion span 0.18 eV, or 27% of r²SCAN+rVV10's value.", "zero_point_term_to_add_eV": {"r²SCAN+rVV10": -0.13}}, {"quantity": "reverse barrier", "definition": "The energy of the saddle less that of the path's end.", "eV": {"r²SCAN+rVV10": 1.25, "HSE06-D3(BJ)": 1.3, "rev-vdW-DF2": 1.29, "RPBE": 1.6, "ωB97M-V": 1.44}, "agreement": "The slab's 4 methods with dispersion span 0.19 eV, or 15% of r²SCAN+rVV10's value.", "zero_point_term_to_add_eV": {"r²SCAN+rVV10": -0.14}}, {"quantity": "reaction energy", "definition": "The energy of the products apart less that of the surface before the step. It's negative where the step releases energy. The surface after was relaxed from this path's end, and may not be in its lowest form.", "eV": {"r²SCAN+rVV10": -0.19, "HSE06-D3(BJ)": -0.18, "rev-vdW-DF2": -0.3, "RPBE": -1.26, "ωB97M-V": -0.18}, "agreement": "The slab's 4 methods with dispersion agree on the sign, and span 0.12 eV, or 63% of r²SCAN+rVV10's value. RPBE, without dispersion, has the same sign as r²SCAN+rVV10."}, {"quantity": "reaction energy to the lowest product found", "definition": "The same equation's energy, to the lowest product of a separate search over sites and conformers, which a learned potential proposed and DFT relaxed. No path to that product was calculated. This case's series take this value. Its route or site, before it relaxed: at an OH bonded to two Ga, with the proton of a neighbour, an OH bonded to two Ga. In it O136 is bonded to Ga110, Ga128 and Ga168; Ga168 is bonded to O138, C177, O136, O155 and O153.", "eV": {"r²SCAN+rVV10": -0.36, "HSE06-D3(BJ)": -0.33, "rev-vdW-DF2": -0.39, "RPBE": -1.25, "ωB97M-V": -0.28}, "agreement": "The slab's 4 methods with dispersion agree on the sign, and span 0.11 eV, or 31% of r²SCAN+rVV10's value. RPBE, without dispersion, has the same sign as r²SCAN+rVV10."}, {"quantity": "reaction energy before anything leaves", "definition": "The energy of the path's end less that of the surface before the step.", "eV": {"r²SCAN+rVV10": -0.58, "HSE06-D3(BJ)": -0.57, "rev-vdW-DF2": -0.63, "RPBE": -1.01, "ωB97M-V": -0.6}, "agreement": "The slab's 4 methods with dispersion agree on the sign, and span 0.06 eV, or 10% of r²SCAN+rVV10's value. RPBE, without dispersion, has the same sign as r²SCAN+rVV10.", "zero_point_term_to_add_eV": {"r²SCAN+rVV10": 0.0}}, {"quantity": "desorption energy of what leaves", "definition": "The energy of the products apart less that of the path's end. It includes the surface's relaxation afterwards, and no barrier to it was searched for.", "eV": {"r²SCAN+rVV10": 0.4, "HSE06-D3(BJ)": 0.39, "rev-vdW-DF2": 0.32, "RPBE": -0.25, "ωB97M-V": 0.42}, "agreement": "The slab's 4 methods with dispersion agree on the sign, and span 0.10 eV, or 25% of r²SCAN+rVV10's value. RPBE, without dispersion, has the opposite sign to r²SCAN+rVV10."}], "rate_constants": {"about": "log₁₀ of rates in s⁻¹ over one saddle at one site, by harmonic transition-state theory. Each takes its method's energies, and r²SCAN+rVV10's quantum vibrations of the atoms that the zero-point terms cover, with those under 50 cm⁻¹ raised to that. The spread is that of the methods with dispersion. It isn't the whole error, since tunnelling, other paths, anharmonic motion and the other atoms' entropy are left out. None is given where a barrier is too low for the theory, or from a molecule that the method binds by under 3kT. They haven't been checked against measurements, and aren't rates of growth or etching.", "tables": [{"of": "From the surface before the step over the saddle.", "rates": [{"celsius": 100, "log10_per_second": {"r²SCAN+rVV10": 5.7, "HSE06-D3(BJ)": 4.9, "rev-vdW-DF2": 5.7, "RPBE": 6.8, "ωB97M-V": 3.4}, "spread_in_decades": 2.3}, {"celsius": 200, "log10_per_second": {"r²SCAN+rVV10": 7.3, "HSE06-D3(BJ)": 6.7, "rev-vdW-DF2": 7.3, "RPBE": 8.1, "ωB97M-V": 5.4}, "spread_in_decades": 1.9}, {"celsius": 300, "log10_per_second": {"r²SCAN+rVV10": 8.3, "HSE06-D3(BJ)": 7.8, "rev-vdW-DF2": 8.4, "RPBE": 9.0, "ωB97M-V": 6.8}, "spread_in_decades": 1.6}, {"celsius": 400, "log10_per_second": {"r²SCAN+rVV10": 9.1, "HSE06-D3(BJ)": 8.6, "rev-vdW-DF2": 9.1, "RPBE": 9.6, "ωB97M-V": 7.8}, "spread_in_decades": 1.3}]}, {"of": "Backwards from the path's end over the saddle. The molecule can desorb instead, so this doesn't rank gases by how readily they react.", "rates": [{"celsius": 100, "log10_per_second": {"r²SCAN+rVV10": -2.6, "HSE06-D3(BJ)": -3.3, "rev-vdW-DF2": -3.1, "RPBE": null, "ωB97M-V": -5.2}, "spread_in_decades": 2.6}, {"celsius": 200, "log10_per_second": {"r²SCAN+rVV10": 0.6, "HSE06-D3(BJ)": 0.0, "rev-vdW-DF2": 0.2, "RPBE": null, "ωB97M-V": -1.5}, "spread_in_decades": 2.1}, {"celsius": 300, "log10_per_second": {"r²SCAN+rVV10": 2.6, "HSE06-D3(BJ)": 2.2, "rev-vdW-DF2": 2.3, "RPBE": null, "ωB97M-V": 1.0}, "spread_in_decades": 1.6}, {"celsius": 400, "log10_per_second": {"r²SCAN+rVV10": 4.1, "HSE06-D3(BJ)": 3.7, "rev-vdW-DF2": 3.8, "RPBE": null, "ωB97M-V": 2.7}, "spread_in_decades": 1.4}]}]}, "states": {"about": "All of these are r²SCAN+rVV10's, unless a key names another method. An atom's number is its place in the cell, and a bonded neighbour is any atom within about 1.3 times the sum of the covalent radii, which at a saddle can be a mere contact. Energies count from the surface before the step, with any arriving gas far away. An imaginary wavenumber is from DFT's curvature along a direction that the optimiser's model gave, so its size is a lower limit. Stiff vibrations are the harmonic ones above 1300 cm⁻¹, of the atoms around the reacting bonds alone. A slab's gap and edges are those of the whole thin slab at its k-points, surface states and underside included, so they aren't the material's own. Where a molecule has no bound empty level, its LUMO is a state of its box. The dipole is the whole cell's, and is positive where its positive end is on top.", "in_order": [{"state": "the surface before the step", "is": "a minimum", "energy_eV": 0.0, "lengths_Å": {"H148–C177": 3.59, "Ga168–O153": 3.31, "O136–H148": 0.99, "Ga168–C177": 1.99, "H167–O136": 3.22, "O153–H167": 0.96}, "stiff_vibrations_per_cm": [1488, 3004, 3034, 3184, 3825], "bonded_neighbours_Å": {"O136": "H148 0.99, Ga110 1.86, Ga128 1.91", "H148": "O136 0.99", "O153": "H167 0.96, Ga126 1.92", "H167": "O153 0.96", "Ga168": "O138 1.93, O155 2.00, C170 1.97, C177 1.99", "C177": "H181 1.10, H182 1.10, C176 1.53, Ga168 1.99"}, "bader_charges_e": {"O136": -1.29, "H148": 0.64, "O153": -1.27, "H167": 0.58, "Ga168": 1.54, "C177": -0.35}, "gap_eV": {"r²SCAN+rVV10": 2.6, "HSE06-D3(BJ)": 3.53}, "band_edges_from_the_vacuum_eV": {"r²SCAN+rVV10": {"highest_filled": -5.9, "lowest_empty": -3.3}, "HSE06-D3(BJ)": {"highest_filled": -6.47, "lowest_empty": -2.94}}, "dipole_e_Å": 0.08}, {"state": "the path's start", "is": "a minimum", "energy_eV": 0.15, "lengths_Å": {"H148–C177": 2.08, "Ga168–O153": 2.31, "O136–H148": 0.97, "Ga168–C177": 2.01, "H167–O136": 4.98, "O153–H167": 0.96}}, {"state": "the saddle", "is": "a saddle", "energy_eV": 0.67, "lengths_Å": {"H148–C177": 1.39, "Ga168–O153": 2.1, "O136–H148": 1.25, "Ga168–C177": 2.21, "H167–O136": 4.36, "O153–H167": 0.96}, "angles_deg": {"O136–H148–C177": 160, "Ga168–C177–H148": 67, "C177–Ga168–O153": 84, "H167–O153–Ga168": 135}, "imaginary_wavenumber_per_cm": 1085, "stiff_vibrations_per_cm": [1367, 1407, 1538, 2973, 3016, 3846], "bonded_neighbours_Å": {"O136": "H148 1.25, Ga110 1.84, Ga128 1.88", "H148": "O136 1.25, C177 1.39", "O153": "H167 0.96, Ga126 1.87, Ga168 2.10", "H167": "O153 0.96", "Ga168": "O138 1.92, O155 2.00, O153 2.10, C170 1.96, C177 2.21", "C177": "H182 1.10, H181 1.10, H148 1.39, C176 1.53, Ga168 2.21"}, "bader_charges_e": {"O136": -1.27, "H148": 0.44, "O153": -1.26, "H167": 0.58, "Ga168": 1.69, "C177": -0.4}, "gap_eV": {"r²SCAN+rVV10": 2.99, "HSE06-D3(BJ)": 3.95}, "dipole_e_Å": 0.1}, {"state": "the path's end", "is": "a minimum", "energy_eV": -0.58, "lengths_Å": {"H148–C177": 1.1, "Ga168–O153": 1.95, "O136–H148": 2.44, "Ga168–C177": 4.53, "H167–O136": 3.96, "O153–H167": 0.96}, "stiff_vibrations_per_cm": [1389, 1490, 1506, 2995, 3065, 3069, 3827], "bonded_neighbours_Å": {"O136": "Ga110 1.79, Ga128 1.81", "H148": "C177 1.10", "O153": "H167 0.96, Ga168 1.95, Ga126 1.96", "H167": "O153 0.96", "Ga168": "O138 1.84, O155 1.90, O153 1.95, C170 1.95", "C177": "H181 1.09, H182 1.09, H148 1.10, C176 1.52"}, "bader_charges_e": {"O136": -1.28, "H148": 0.01, "O153": -1.25, "H167": 0.59, "Ga168": 1.73, "C177": 0.02}, "gap_eV": {"r²SCAN+rVV10": 3.02, "HSE06-D3(BJ)": 4.23}, "dipole_e_Å": 0.29}, {"state": "the surface after the step", "is": "a minimum", "lengths_Å": {"Ga168–O153": 1.95, "H167–O136": 3.92, "O153–H167": 0.96}, "stiff_vibrations_per_cm": [3832], "bonded_neighbours_Å": {"O136": "Ga110 1.78, Ga128 1.81", "O153": "H167 0.96, Ga168 1.95, Ga126 1.95", "H167": "O153 0.96", "Ga168": "O138 1.85, O155 1.90, O153 1.95, C170 1.95"}, "bader_charges_e": {"O136": -1.28, "O153": -1.25, "H167": 0.59, "Ga168": 1.73}, "gap_eV": {"r²SCAN+rVV10": 2.97, "HSE06-D3(BJ)": 4.18}, "band_edges_from_the_vacuum_eV": {"r²SCAN+rVV10": {"highest_filled": -6.01, "lowest_empty": -3.04}, "HSE06-D3(BJ)": {"highest_filled": -6.85, "lowest_empty": -2.67}}, "dipole_e_Å": 0.29}, {"state": "the leaving gas", "is": "a molecule of C₂H₆", "lengths_Å": {"H148–C177": 1.09}, "stiff_vibrations_per_cm": [1406, 1502, 1504, 3033, 3094, 3094], "bonded_neighbours_Å": {"H148": "C177 1.09", "C177": "H148 1.09, H182 1.09, H181 1.09, C176 1.52"}, "bader_charges_e": {"H148": -0.02, "C177": 0.06}, "homo_lumo_gap_eV": {"r²SCAN+rVV10": 8.37, "HSE06-D3(BJ)": 8.77}}]}, "structures": {"about": "Positions in Å of the reacting groups and the atoms that hold them, with the vacuum along +z. The slab is periodic in its plane, so two bonded atoms may be printed a cell apart. The minima and saddles are r²SCAN+rVV10's.", "the path's start": "Ga110 0.00 4.86 14.15; Ga126 -2.92 4.03 15.53; Ga128 -0.26 7.90 15.51; O136 0.14 6.00 15.62; O138 -2.73 5.92 15.70; H148 -0.27 5.63 16.42; O153 -3.60 4.14 17.26; O155 -1.15 7.73 17.15; H167 -3.49 3.32 17.75; Ga168 -2.42 6.10 17.62; C170 -3.83 6.93 18.71; C176 0.30 5.55 18.89; C177 -0.94 4.90 18.25; H178 0.91 6.09 18.16; H179 0.01 6.28 19.65; H180 0.94 4.81 19.37; H181 -1.46 4.32 19.02; H182 -0.64 4.14 17.52", "the saddle": "Ga110 0.02 4.95 14.24; Ga126 -2.81 3.99 15.50; Ga128 -0.29 7.88 15.48; O136 0.04 6.04 15.71; O138 -2.85 5.90 15.66; H148 -0.39 5.73 16.85; O153 -2.81 4.14 17.36; O155 -1.46 7.91 17.00; H167 -2.61 3.36 17.89; Ga168 -2.34 6.19 17.49; C170 -3.73 6.75 18.76; C176 0.74 6.38 18.67; C177 -0.38 5.45 18.21; H178 1.48 6.51 17.88; H179 0.35 7.37 18.91; H180 1.25 6.00 19.55; H181 -1.07 5.29 19.05; H182 -0.02 4.44 18.00", "the path's end": "Ga110 0.06 4.96 14.22; Ga126 -2.68 4.04 15.47; Ga128 -0.23 7.75 15.50; O136 0.01 5.96 15.69; O138 -2.97 5.94 15.59; H148 1.07 4.29 17.11; O153 -2.10 4.40 17.30; O155 -1.24 7.65 17.21; H167 -2.36 3.78 17.99; Ga168 -2.57 6.29 17.35; C170 -3.86 6.76 18.74; C176 1.64 5.35 18.89; C177 1.29 4.06 18.16; H178 2.57 5.79 18.52; H179 0.86 6.09 18.74; H180 1.76 5.18 19.96; H181 0.38 3.61 18.56; H182 2.08 3.31 18.23"}, "run_times": ["search for the lowest product with the learned potential PET-MAD and D3(BJ), 2 runs (182 to 190 atoms): 591 to 984 s each on 16 vCPUs (AMD EPYC, Intel Xeon).", "first guesses at the step's saddles with the learned potential PET-MAD and D3(BJ), 2 runs (182 to 190 atoms): 871 to 991 s each on 16 vCPUs (AMD EPYC).", "relaxations with a learned potential, and not DFT, 2 runs (174 to 182 atoms): 24 to 80 s each on one shared H100.", "checks of the proposed structures with the learned potential PET-MAD and D3(BJ), 3 runs (182 to 190 atoms): 61 to 209 s each on 8 vCPUs (AMD EPYC).", "r²SCAN+rVV10 relaxation in our DFT code, with the learned potential PET-MAD choosing the steps, 12 runs (168 to 182 atoms): 39 to 142 s each on 16 vCPUs (AMD EPYC, Intel Xeon).", "r²SCAN+rVV10 single point in our DFT code, with a search for lower electronic states, 16 runs (168 to 182 atoms): 55 to 378 s each on 16 vCPUs (AMD EPYC).", "r²SCAN+rVV10 relaxation of a molecule in our DFT code, with the learned potential PET-MAD choosing the steps, 3 runs (8 to 22 atoms): 23 to 37 s each on 8 vCPUs (AMD EPYC, Intel Xeon).", "r²SCAN+rVV10 single point of a molecule in our DFT code, with a search for lower electronic states, 3 runs (8 to 22 atoms): 15 to 35 s each on 8 vCPUs (AMD EPYC, Intel Xeon).", "search for the step's paths with the learned potential PET-MAD and D3(BJ) (182 atoms): 7,369 s on 16 vCPUs (AMD EPYC).", "searches for saddles and their ends with a learned potential, and not DFT, 3 runs (182 atoms): 25 to 371 s each on one shared H100.", "turning groups about their bonds, with no energies: 6 s on 4 vCPUs (AMD EPYC).", "r²SCAN+rVV10 search for saddles and their ends in our DFT code, with the learned potential PET-MAD choosing the steps (182 atoms): 2,135 s on 16 vCPUs (AMD EPYC).", "rev-vdW-DF2 single point in our DFT code, with a search for lower electronic states, 2 runs (174 to 182 atoms): 74 to 77 s each on 16 vCPUs (AMD EPYC).", "RPBE single point in our DFT code, with a search for lower electronic states, 2 runs (174 to 182 atoms): 46 to 47 s each on 16 vCPUs (AMD EPYC).", "HSE06-D3(BJ) single point in our DFT code, with a search for lower electronic states, 2 runs (174 to 182 atoms): 20 to 23 s each on one H200.", "ωB97M-V single point in our DFT code, with a search for lower electronic states (174 atoms): 34 s on one H200.", "rev-vdW-DF2 single point of a molecule in our DFT code, with a search for lower electronic states (8 atoms): 12 s on 8 vCPUs (AMD EPYC).", "RPBE single point of a molecule in our DFT code, with a search for lower electronic states (8 atoms): 7 s on 8 vCPUs (AMD EPYC).", "HSE06-D3(BJ) single point of a molecule in our DFT code, with a search for lower electronic states (8 atoms): 16 s on 8 vCPUs (AMD EPYC).", "ωB97M-V single point of a molecule in our DFT code, with a search for lower electronic states (8 atoms): 36 s on 8 vCPUs (AMD EPYC).", "ωB97M-V single point in our DFT code, with a search for lower electronic states (182 atoms): 42 s on one H100.", "rev-vdW-DF2 single points on 3 structures in our DFT code, with a search for lower electronic states (182 atoms): 196 s on 16 vCPUs (AMD EPYC).", "RPBE single points on 3 structures in our DFT code, with a search for lower electronic states (182 atoms): 154 s on 16 vCPUs (AMD EPYC).", "HSE06-D3(BJ) single points on 3 structures in our DFT code, with a search for lower electronic states (182 atoms): 48 s on one H200.", "ωB97M-V single points on 3 structures in our DFT code, with a search for lower electronic states (182 atoms): 106 s on one H200.", "r²SCAN+rVV10 force constants by finite differences in our DFT code, 4 runs (174 to 182 atoms): 812 to 1,105 s each on 16 vCPUs (AMD EPYC).", "r²SCAN+rVV10 force constants by finite differences in our DFT code (8 atoms): 84 s on 8 vCPUs (Intel Xeon)."]}